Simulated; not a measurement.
{"material": "amorphous Ge₂₄As₂₁Ga₁₆Se₃₉", "family": "infrared chalcogenide glasses", "design": {"base": "Se", "second": "Ga", "second_percent": 16, "third": "As", "third_percent": 21, "fourth": "Ge", "fourth_percent": 24}, "nominal_atomic_percent": {"As": 21.0, "Ga": 16.0, "Ge": 24.0, "Se": 39.0}, "method": "One cell of this glass, which learned potentials quenched from the melt and DFT then relaxed. One cell's values scatter about the glass's. The melts were cooled under a load, which was chosen to bring six trial glasses near their measured densities. So fast a quench leaves more disorder than a real glass has, and the composition may really crystallise or unmix. VASP then calculated the cells in r²SCAN+rVV10 at one k-point, without spin. A cell counts as relaxed if no force is over 0.15 eV/Å. A learned potential proposes how the ions follow a strain or a field, and directions in which it slides are pinned. That can leave one cell's modulus a fifth too high. The moduli are Voigt's averages, an upper bound. Neighbours are counted within 0.4 Å of the sum of their covalent radii but not across four-membered rings, and their means are over the atoms. The mean bond length averages each kind of bond's median. The formation energy is from the elements' crystals and molecules, whose runs had their own cutoff and k-meshes, with no correction. The electrons' responses are plain r²SCAN's. The spectrum is of independent electrons on a finer mesh, with the empty bands raised by HSE06's shift. Tauc's line is fitted where α is 100,000 to 400,000 per cm. The index is at 1550 nm, from that spectrum alone. The index leaves out the defects' absorption, below the Tauc gap or under 0.25 eV in r²SCAN. A nearly gapless cell's index can be a fifth from the others'.", "check_against_measurements": {"summary": "Against measurements on chalcogenide films and glasses, this method's mean error, and its root-mean-square error in a change, were: density 3% low and 4% (32 cases, and 1 with no value); Young's modulus 14% low and 20% (32 cases); index 7% high and 11% (18 cases); dielectric constant κ 4% high and 24% (8 cases, and 2 with no value); Tauc gap 22% low and 29% (27 cases). Over amorphous materials of all sorts, they were 1% high and 2% for 50 bond lengths, and 1% high and 13% for 53 coordination numbers. Between like materials the Tauc gap did no better than predicting no change. There were too few cases to judge dielectric constant κ. No formation energy or thermal conductivity was compared.", "properties": {"density": {"bar": "met", "least_change_taken_as_resolved": "10%"}, "Young's modulus": {"bar": "missed, with an error in a change of 20%, against a bar of 13% and 44% for predicting no change", "least_change_taken_as_resolved": "22%"}, "refractive index": {"bar": "missed, with an error in a change of 11%, against a bar of 3.5% and 22% for predicting no change", "least_change_taken_as_resolved": "13%"}, "mean bond length": {"bar": "missed, with an error in a change of 2.7% among films, against a bar of 2% and 22% for predicting no change", "least_change_taken_as_resolved": "4%"}, "mean coordination number": {"bar": "missed, with an error in a change of 13% (15% among films), against a bar of 10% and 69% for predicting no change", "least_change_taken_as_resolved": "17%"}}, "failed": {"Tauc gap, between like materials": "an error in a change of 29%, against a bar of 9% and 24% for predicting no change"}}, "atoms_in_the_cell": {"As": 20, "Ga": 16, "Ge": 23, "Se": 38}, "density_g_per_cm3": 4.839, "youngs_modulus_gpa": 37.098, "mean_coordination": 3.175, "mean_bond_length_angstrom": 2.463, "formation_energy_ev_per_atom": -0.241, "bulk_modulus_gpa": 23.252, "shear_modulus_gpa": 15.031, "failures": [], "structure_from_the_learned_potential": {"cubic_cell_side_angstrom": 13.564, "positions_angstrom": {"As": [[0.032, 8.825, 6.084], [3.022, 12.877, 8.518], [9.226, 4.999, 11.347], [11.814, 2.647, 1.907], [13.386, 0.01, 10.677], [6.642, 0.336, 6.512], [6.766, 10.048, 6.065], [8.413, 8.763, 11.723], [10.524, 1.525, 12.238], [13.189, 8.34, 8.484], [6.327, 13.521, 12.699], [10.967, 6.079, 9.976], [7.141, 6.906, 8.486], [8.371, 10.445, 7.86], [11.229, 9.198, 5.386], [10.467, 8.509, 10.385], [3.417, 11.208, 6.799], [1.398, 9.335, 9.8], [9.907, 12.633, 5.191], [10.548, 11.032, 6.913]], "Ga": [[0.238, 3.327, 0.664], [1.681, 3.643, 10.361], [6.396, 1.772, 4.534], [6.618, 5.107, 0.494], [6.484, 8.527, 2.674], [1.836, 0.61, 12.023], [1.422, 7.492, 11.579], [9.329, 7.777, 0.191], [9.124, 11.118, 0.958], [0.217, 6.112, 3.22], [8.698, 0.163, 13.035], [1.762, 9.686, 1.077], [12.355, 8.857, 1.04], [3.505, 6.51, 1.429], [6.877, 12.53, 2.756], [1.338, 6.604, 8.074]], "Ge": [[12.762, 0.435, 1.298], [6.276, 2.472, 12.336], [9.141, 8.244, 8.338], [4.607, 11.913, 10.102], [3.224, 3.261, 3.483], [7.532, 6.647, 10.876], [1.431, 11.804, 10.111], [7.489, 12.127, 5.058], [10.251, 3.626, 0.008], [7.837, 3.093, 10.417], [9.049, 0.81, 6.786], [1.104, 11.041, 5.996], [12.0, 13.086, 12.641], [6.781, 5.053, 4.788], [0.665, 1.111, 6.173], [0.473, 4.756, 6.685], [9.813, 3.33, 6.87], [1.442, 12.11, 3.781], [3.372, 9.291, 8.28], [7.729, 4.829, 7.206], [9.879, 1.856, 9.931], [11.862, 4.041, 5.571], [12.731, 6.222, 11.723]], "Se": [[1.152, 5.548, 1.087], [9.728, 13.351, 8.887], [5.168, 9.615, 9.799], [1.518, 1.195, 0.825], [11.537, 5.512, 3.694], [7.896, 3.051, 0.691], [6.705, 10.564, 1.179], [12.607, 1.947, 4.639], [3.344, 2.153, 11.06], [4.248, 7.883, 3.216], [2.512, 0.51, 4.763], [11.559, 6.652, 0.267], [10.044, 11.585, 12.275], [3.047, 11.944, 12.03], [6.598, 13.095, 10.358], [3.138, 8.215, 13.215], [12.778, 12.318, 2.973], [1.551, 2.857, 7.717], [11.472, 3.082, 8.727], [13.234, 3.757, 11.787], [4.489, 4.356, 1.322], [8.334, 3.2, 4.196], [1.87, 5.27, 4.737], [4.796, 3.461, 5.353], [3.323, 7.411, 6.935], [10.53, 7.275, 6.649], [0.372, 8.589, 2.862], [2.996, 11.438, 2.14], [10.202, 9.299, 2.012], [9.186, 13.328, 1.865], [5.655, 5.794, 11.982], [5.425, 0.823, 2.521], [13.348, 12.68, 7.172], [6.413, 3.33, 8.542], [7.902, 6.64, 1.79], [7.885, 8.527, 4.618], [2.587, 5.866, 10.101], [13.512, 10.236, 13.099]]}}, "structure_relaxed_by_dft": {"cubic_cell_side_angstrom": 13.572, "positions_angstrom": {"As": [[13.54, 8.807, 6.073], [3.001, 12.9, 8.526], [9.251, 4.928, 11.225], [11.822, 2.606, 1.81], [13.415, 0.049, 10.682], [6.736, 0.262, 6.533], [6.708, 9.999, 5.991], [8.389, 8.754, 11.799], [10.49, 1.591, 12.273], [13.109, 8.421, 8.485], [6.352, 13.52, 12.669], [11.031, 6.15, 9.973], [7.134, 6.806, 8.57], [8.253, 10.45, 7.834], [11.141, 9.164, 5.406], [10.415, 8.568, 10.399], [3.365, 11.199, 6.829], [1.332, 9.389, 9.799], [10.012, 12.511, 5.224], [10.523, 10.94, 7.025]], "Ga": [[0.277, 3.359, 0.59], [1.696, 3.707, 10.26], [6.394, 1.735, 4.598], [6.569, 5.05, 0.53], [6.524, 8.487, 2.635], [1.881, 0.659, 12.006], [1.387, 7.585, 11.617], [9.372, 7.777, 0.22], [9.207, 11.125, 0.957], [0.269, 6.129, 3.279], [8.703, 0.132, 13.04], [1.86, 9.687, 1.137], [12.415, 8.879, 1.097], [3.525, 6.46, 1.384], [6.931, 12.528, 2.737], [1.242, 6.66, 8.055]], "Ge": [[12.867, 0.394, 1.283], [6.19, 2.459, 12.333], [9.048, 8.26, 8.369], [4.628, 11.938, 10.086], [3.092, 3.166, 3.582], [7.536, 6.618, 10.971], [1.437, 11.836, 10.154], [7.57, 12.077, 5.034], [10.107, 3.806, 13.527], [7.791, 3.022, 10.384], [9.163, 0.704, 6.809], [1.038, 11.034, 6.025], [12.008, 13.188, 12.64], [6.686, 5.042, 4.801], [0.484, 1.188, 6.191], [0.424, 4.744, 6.715], [9.811, 3.234, 6.729], [1.465, 12.133, 3.845], [3.331, 9.298, 8.317], [7.757, 4.795, 7.193], [9.915, 1.879, 9.922], [11.882, 4.021, 5.448], [12.74, 6.303, 11.747]], "Se": [[1.147, 5.57, 1.1], [9.841, 13.327, 8.949], [5.161, 9.628, 9.814], [1.59, 1.248, 0.815], [11.562, 5.722, 3.779], [7.86, 3.01, 0.663], [6.781, 10.542, 1.157], [12.758, 2.195, 4.141], [3.353, 2.209, 11.03], [4.27, 7.873, 3.149], [2.488, 0.497, 4.886], [11.612, 6.665, 0.307], [10.121, 11.622, 12.285], [3.097, 11.987, 12.046], [6.657, 13.066, 10.308], [3.163, 8.212, 13.217], [12.809, 12.348, 3.009], [1.669, 3.009, 7.86], [11.471, 3.126, 8.649], [13.261, 3.831, 11.762], [4.454, 4.283, 1.369], [8.325, 3.218, 4.246], [1.922, 5.273, 4.801], [4.713, 3.361, 5.414], [3.25, 7.448, 6.913], [10.462, 7.24, 6.701], [0.444, 8.596, 2.897], [3.055, 11.464, 2.225], [10.239, 9.291, 2.049], [9.251, 13.336, 1.881], [5.633, 5.75, 12.015], [5.495, 0.825, 2.517], [13.296, 12.651, 7.194], [6.397, 3.246, 8.468], [7.934, 6.579, 1.786], [7.859, 8.414, 4.626], [2.53, 5.971, 10.102], [0.026, 10.248, 13.171]]}}, "run_times": ["melt and quench on a learned NEP in LAMMPS, and an anneal on PET-MAD-S 1.6, 6 runs (97 to 103 atoms): 756 to 2,469 s each on 4 vCPUs (AMD EPYC, Intel Xeon).", "r²SCAN+rVV10 relaxation in VASP, 6 runs (97 to 103 atoms): 535 to 1,484 s each on 16 vCPUs (AMD EPYC).", "r²SCAN response to a field in VASP, 4 runs (97 to 103 atoms): 2,017 to 3,483 s each on 16 vCPUs (AMD EPYC).", "r²SCAN+rVV10 force constants in VASP, 4 runs (97 to 103 atoms): 374 to 827 s each on 16 vCPUs (AMD EPYC, Intel Xeon).", "r²SCAN+rVV10 elastic constants in VASP, 6 runs (97 to 103 atoms): 568 to 1,193 s each on 16 vCPUs (AMD EPYC, Intel Xeon).", "HSE06 levels in VASP, 4 runs (97 to 103 atoms): 170 to 566 s each on 16 vCPUs (AMD EPYC).", "r²SCAN optical spectrum in VASP, 4 runs (97 to 103 atoms): 380 to 1,104 s each on 16 vCPUs (AMD EPYC)."]}